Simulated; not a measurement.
{"formula": "Li9CrN5", "space_group": "P-1", "property": "relaxed structure and formation energy", "method": {"name": "r²SCAN", "program": "dft", "known_error": "On compounds other than oxides and halides in our tests, it missed measured formation enthalpies by 0.06 eV per atom and volumes by 1.6% on average. Its competing phases and elements may have used any of our builds. Put on one zero, their energies agreed within 0.13 meV per atom in nine of ten, but about one magnetic run in fifty ended in another state."}, "notes": ["The hull is built from a list of measured and predicted phases of these elements, in the same method. Most of those were relaxed by a learned potential and then loosely by DFT, which in a few left the potential's cell as it was.", "In our tests the cohesive energies of 22 transition metals missed by 0.4 eV per atom on average, and a compound carries its elements' errors in proportion.", "A label such as Li1 counts that element's sites, in the structure's order.", "The formation energy is relative to bcc Li, antiferromagnetic bcc Cr and N₂ molecules.", "Our list of phases has no other structure of this formula, so none was compared.", "The relaxed crystal is itself among the listed phases, one from the Materials Project.", "The gap in r²SCAN is typically 20 to 30% too narrow, by our tests."], "structure": {"cell": {"a": 5.831, "b": 6.744, "c": 7.521, "alpha": 77.42, "beta": 74.62, "gamma": 73.63}, "sites": [["Li", "2i", 0.0465, 0.4798, 0.1434], ["Li", "2i", 0.0476, 0.9235, 0.1436], ["Li", "2i", 0.1272, 0.8543, 0.436], ["Li", "2i", 0.1035, 0.371, 0.4318], ["Li", "2i", 0.2561, 0.2606, 0.7051], ["Li", "2i", 0.3282, 0.1618, 0.0334], ["Li", "2i", 0.3552, 0.6394, 0.0716], ["Li", "2i", 0.414, 0.0559, 0.3563], ["Li", "2i", 0.4128, 0.5529, 0.3668], ["Cr", "2i", 0.2544, 0.7516, 0.7523], ["N", "2i", 0.0487, 0.1647, 0.2786], ["N", "2i", 0.0895, 0.6546, 0.3026], ["N", "2i", 0.3003, 0.4947, 0.872], ["N", "2i", 0.3139, 0.9197, 0.8775], ["N", "2i", 0.4561, 0.7589, 0.5351]], "relaxed_in": "r²SCAN", "before_relaxation": {"source": "a calculated one from the Materials Project", "space_group": "P-1", "cell": {"a": 5.853, "b": 6.792, "c": 7.622, "alpha": 76.91, "beta": 75.1, "gamma": 73.41}, "sites": [["Li", "2i", 0.0535, 0.469, 0.1487], ["Li", "2i", 0.0554, 0.9297, 0.1433], ["Li", "2i", 0.1254, 0.8494, 0.4408], ["Li", "2i", 0.1313, 0.3684, 0.4438], ["Li", "2i", 0.2416, 0.2562, 0.7336], ["Li", "2i", 0.339, 0.1606, 0.0462], ["Li", "2i", 0.3525, 0.6398, 0.069], ["Li", "2i", 0.4225, 0.0467, 0.3587], ["Li", "2i", 0.4258, 0.559, 0.3605], ["Cr", "2i", 0.2527, 0.7511, 0.7519], ["N", "2i", 0.0519, 0.1633, 0.2823], ["N", "2i", 0.0955, 0.6536, 0.3], ["N", "2i", 0.2969, 0.492, 0.8749], ["N", "2i", 0.3111, 0.9223, 0.877], ["N", "2i", 0.4578, 0.7565, 0.5372]]}}, "values": {"formation_energy_eV_per_atom": -0.701, "energy_above_hull_meV_per_atom": 4, "cohesive_energy_eV_per_atom": 3.48, "band_gap_eV": 1.37, "gap_is_direct": false, "least_direct_gap_eV": 1.38, "density_g_per_cm3": 2.27, "volume_Å3_per_atom": 9.01, "magnetic_order": "none", "dimensions_of_bonding": 3, "is_polar": false, "nearest_neighbours_Å": {"Cr–N": 1.74, "Li–N": 1.93}, "neighbours": {"Li1, Li2, Li3, Li7 and Li9": "4 N at 1.93 to 2.18 Å [LiN₄, with angles of 85 to 121°]", "Li4": "4 N (3 at 1.94 to 2.12 and 1 at 2.53 Å) and 6 Li at 2.11 to 2.43 Å [LiN₄ tetrahedron, uneven bonds, angles 103 to 115°]", "Li5": "4 N at 1.95 to 2.36 Å and 3 Li at 2.35 Å [LiN₄ tetrahedron, uneven bonds, angles 104 to 124°]", "Li6": "4 N at 2.11 to 2.29 Å [LiN₄ tetrahedron, angles 104 to 116°]", "Li8": "4 N at 2.03 to 2.24 Å [LiN₄, with angles of 89 to 122°]", "Cr": "4 N at 1.74 to 1.78 Å [CrN₄ tetrahedron]", "N1, N3 and N4": "1 Cr at 1.75 to 1.78 Å and 7 Li at 2.01 to 2.36 Å [NCrLi₇ cube]", "N2": "8 Li at 1.93 to 2.01 Å [distorted NLi₈ cube]", "N5": "1 Cr at 1.74 Å and 7 Li (6 at 2.03 to 2.17 and 1 at 2.53 Å) [distorted NCrLi₇ cube]"}, "shortest_distances_of_other_pairs_Å": {"Li–Cr": 2.49}, "lowest_mixture_of_other_formulas": [{"formula": "Li15Cr2N9", "space_group": "Pna2_1", "share_of_atoms": 0.867, "formation_energy_eV_per_atom": -0.745, "structure_is_from": "the Materials Project"}, {"formula": "Li3N", "space_group": "P6/mmm", "share_of_atoms": 0.133, "formation_energy_eV_per_atom": -0.446, "structure_is_from": "the Materials Project"}], "energy_above_that_mixture_meV_per_atom": 4}, "notes_on_the_results": {"notes": ["DFT reaches this structure both by itself and after a learned potential has taken the relaxation's first steps. No distortion of lower symmetry was looked for, except any that an order of spins or orbitals brings, so the crystal may be unstable against one.", "Through its 4 N, each Li shares edges with 5 to 6 Li and 0 to 1 Cr, and corners with 12 to 15 Li (Li–N–Li 90 to 173°) and 1 to 4 Cr. Through its 4 N, Cr shares edges with 6 Li, and corners with 16 Li.", "No moments survive from a start with parallel spins.", "The band gap is indirect, from Γ to a point near k = (0.43, −0.11, 0.23). The least direct gap lies at a point near k = (0.44, −0.04, 0.2). Here k is in the reciprocal axes of the conventional cell."]}, "run_times": {"relaxation_and_ground_state": ["The learned potential PET-OMat, first guess at the structure, which DFT may not use (30 atoms): 10 s on 4 vCPUs (AMD EPYC).", "r²SCAN single point, 3 runs (30 atoms): from 6 s (36 k-points, spin-polarised) to 12 s (168 k-points) on 16 vCPUs (Intel Xeon), summing to 27 s.", "r²SCAN relaxation, 2 runs (30 atoms): 4 s (36 k-points, 6 steps) and 6 s (24 k-points, 5 steps) on 16 vCPUs.", "r²SCAN single point with band energies, 2 runs (30 atoms, 36 k-points): 10 s (bands at 60 k-points) and 13 s (bands at 155 k-points) on 16 vCPUs (Intel Xeon).", "Together these used 17 vCPU-minutes."]}}